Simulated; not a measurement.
{"formula": "Dy2O3", "space_group": "P-3m1", "property": "elastic stiffness", "method": {"name": "r²SCAN, from the stresses under strains of about 1% with the atoms relaxed, at 0 K", "program": "our DFT code", "known_error": "In our tests of r²SCAN on semiconductors and insulators without moments, the bulk modulus was typically 6% from the measured one (167 crystals), and the shear modulus 4%, mostly too high (57)."}, "notes": ["The constants are the independent ones, in Voigt's notation, with x along a and y in the plane of a and b.", "The first three moduli are a polycrystal's, as Hill's means of Reuss's and Voigt's bounds, and they give the sound speeds and the Debye temperature. The hydrostatic bulk modulus is a single crystal's, in the limit of zero pressure. The minimum conductivity is Cahill's estimate of what vibrations alone would carry in the same solid fully disordered, at high temperature, and isn't the crystal's.", "An elastically stable crystal can still have unstable vibrations.", "With 4f held in the core, any softening from those electrons' order or their response to a strain is left out. In our tests on 19 such crystals of trivalent lanthanides, eight of them elements, the bulk modulus was typically 4% from the measured one.", "The remaining notes are on the crystal's structure and ground state.", "Dy is calculated as trivalent, with its 4f electrons held in the core, so their moment and levels are left out. Its PAW file is pslibrary's, regenerated with an added f projector that was set by agreement with VASP.", "The gap in r²SCAN is usually too narrow, but the 4f levels that are left out, above all Pr's and Tb's, can really lie inside a wide gap, and make the real one narrower still."], "caution": "Some of these results are doubtful; see the notes after them.", "structure": {"cell": {"a": 3.656, "c": 5.808}, "sites": [["Dy", "2d", "1/3", "2/3", 0.2491], ["O", "1a", 0, 0, 0], ["O", "2d", "1/3", "2/3", 0.6459]], "relaxed_in": "r²SCAN", "starting_structure": "a calculated one from the Open Quantum Materials Database"}, "values": {"bulk_modulus_GPa": 158, "shear_modulus_GPa": 54.6, "young_modulus_GPa": 147, "poisson_ratio": 0.34, "elastically_stable": true, "elastic_constants_GPa": {"C11": 273, "C12": 156, "C13": 106, "C33": 188, "C44": 90.3, "C14": 52.7}, "density_g_per_cm3": 9.21, "hydrostatic_bulk_modulus_GPa": 152, "bulk_modulus_bounds_GPa": [152, 163], "shear_modulus_bounds_GPa": [37.0, 72.2], "universal_anisotropy_index": 4.8, "bulk_over_shear_modulus": 2.89, "young_moduli_along_x_y_z_GPa": [94.2, 94.2, 135], "linear_compressibilities_along_x_y_z_per_TPa": [1.41, 1.41, 3.74], "longitudinal_sound_speed_km_per_s": 5.0, "transverse_sound_speed_km_per_s": 2.43, "mean_sound_speed_km_per_s": 2.74, "debye_temperature_K": 342, "minimum_lattice_thermal_conductivity_W_per_m_K": 0.97}, "measured": ["Measured on Dy2O3 (Mn2O3 type, Ia-3): Debye temperature 377.9 K (polycrystal, 298 K, from elastic constants).", "Measured on Dy2O3 (Mn2O3 type, Ia-3): Poisson's ratio 0.313 (polycrystal, 298 K, resonance).", "Measured on Dy2O3 (Ia-3): Poisson's ratio 0.313 (293 K).", "Measured on Dy2O3 (Ia-3): Young's modulus 160 GPa (ceramic).", "Measured on Dy2O3 (Ia-3): Young's modulus 170.5 GPa (ceramic, pore-free).", "Measured on Dy2O3 (Ia-3): Young's modulus 170 GPa (nonporous).", "Measured on Dy2O3 (Ia-3): bulk modulus 150 GPa (293 K).", "Measured on Dy2O3 (Mn2O3 type, Ia-3): bulk modulus 150.62 GPa (polycrystal, 298 K, adiabatic, resonance).", "Measured on Dy2O3 (Ia-3): density 8.16 g/cm³.", "Measured on Dy2O3 (Ia-3): density 8.1 g/cm³ (X-ray density).", "Measured on Dy2O3 (Ia-3): density 8 g/cm³.", "Measured on Dy2O3 (Mn2O3 type, Ia-3): longitudinal speed of sound 5.382 km/s (polycrystal, 298 K, resonance).", "Measured on Dy2O3 (Ia-3): shear modulus 65 GPa (ceramic, 298 K, extrapolated to zero porosity).", "Measured on Dy2O3 (Mn2O3 type, Ia-3): shear modulus 64.4 GPa (polycrystal, 298 K, resonance).", "Measured on Dy2O3 (Mn2O3 type, Ia-3): transverse speed of sound 2.809 km/s (polycrystal, 298 K, resonance)."], "ground_state": {"method": "r²SCAN", "program": "our DFT code", "energy_above_hull_meV_per_atom": 44, "magnetic_order_without_4f_moments": "none"}, "notes_on_the_results": {"notes": ["The crystal is so anisotropic that its polycrystal's shear modulus, and what follows from that, is only a rough guide.", "The remaining notes are on the crystal's structure and ground state.", "The crystal lies 44 meV per atom above another structure of this formula, one from the Materials Project in space group Ia-3."]}, "run_times": {"this_property": ["Our DFT code, r²SCAN relaxation in a fixed cell for the elastic constants, 4 runs (5 atoms, 320 k-points): from 10 s to 13 s (both of those: 4 steps) on 4 vCPUs (AMD EPYC), summing to 46 s."]}}